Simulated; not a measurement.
{"formula": "Ce4CNH2", "space_group": "P2/m", "property": "Bader charges", "method": {"name": "r²SCAN, with Bader's analysis of the density", "program": "our DFT code", "known_error": "In our tests on over 100 crystals, our DFT code's and VASP's mean charges of an element differed by 0.01 e in the median, and by about 0.3 e at most, in perchlorates, where our DFT code's match a calculation with all the electrons."}, "notes": ["A Bader charge is not an oxidation state: in a salt it's usually smaller, and in an alloy it also counts how the atoms share the space.", "Our own script averages the atoms' charges, and gives any maximum of the density on a bond between two like atoms of a non-metal or metalloid to those atoms.", "Electrons between the atoms, as in an electride, count as an atom's unless the density has a maximum there.", "The remaining notes are on the crystal's structure and ground state.", "r²SCAN leaves the 4f electron of trivalent Ce at the Fermi level, which can make an insulator a metal. A partly filled 4f shell has several states in r²SCAN, and a calculation can end in one that is up to 0.1 eV per atom above the lowest.", "r²SCAN can give a metal moments that are too large, or that the real one lacks, and can choose the wrong order."], "values": {"mean_charges_e": {"Ce": 1.3, "C": -1.95, "N": -1.78, "H": -0.75}, "mean_basin_volumes_Å3": {"Ce": 22.1, "C": 16.2, "N": 14.0, "H": 9.5}}, "structure": {"cell": {"a": 6.23, "b": 3.605, "c": 6.465, "beta": 108.74}, "sites": [["Ce", "2m", 0.2591, 0, 0.769], ["Ce", "2n", 0.2469, 0.5, 0.2333], ["C", "1a", 0, 0, 0], ["N", "1e", 0.5, 0.5, 0], ["H", "1f", 0, 0.5, 0.5], ["H", "1g", 0.5, 0, 0.5]], "relaxed_in": "r²SCAN", "starting_structure": "a calculated one from the Alexandria database"}, "ground_state": {"method": "r²SCAN", "program": "our DFT code", "energy_above_hull_meV_per_atom": 13, "magnetic_order": "antiferromagnetic"}, "run_times": {"this_property": ["Our DFT code, r²SCAN single point with Bader charges (16 atoms, 384 k-points, spin-polarised): 1.7 min on 16 vCPUs (Intel Xeon)."]}}